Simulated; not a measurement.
{"series": "Ions by the loss of Cl from TaCl₅₋ₙ(OiPr)ₙ, in the gas", "what_changes": "the number of Cl ligands that OiPr replaces, n", "about": "These values are gathered from the members' own records, and the series may have further members that aren't given here. A pair of members is compared in the methods that have both. The methods disagree on it if two put it in opposite orders, each by more than any stated margin, and it's otherwise too close to tell if one is within that margin. Signs are counted likewise. A percentage is null where the mean size is within the margin. Agreement between methods doesn't show that they're right.", "quantities": [{"quantity": "the threshold at 0 K of dissociative attachment, with the electron on what is lost, in eV", "methods_and_checks": ["A threshold is the least energy that an electron has to bring for the parts at rest, with no barrier or resonance calculated, and a negative one means that the step gives out energy. Single points in PySCF, in a triple-zeta basis with diffuse functions (quadruple zeta for CCSD(T)), on ωB97X-D3(BJ) structures, with a shared spin–orbit shift and, unless the value is vertical, zero-point energy. A member may never have been made. Each ion has the lowest form that any start reached. Other isomers weren't searched for, and may lie lower. Thresholds of attachment aren't checked against measurements."], "members": [{"member": "e⁻ + TaCl5 → TaCl4 + Cl⁻", "ωB97M-V": -0.07, "PBE0-D3(BJ)": 0.12, "r²SCAN-D4": 0.2, "B2GP-PLYP-D3(BJ)": 0.22, "CCSD(T)": 0.08}, {"member": "e⁻ + TaCl4(OiPr) → TaCl3(OiPr) + Cl⁻", "ωB97M-V": 0.26, "PBE0-D3(BJ)": 0.4, "r²SCAN-D4": 0.46, "B2GP-PLYP-D3(BJ)": 0.53}, {"member": "e⁻ + TaCl3(OiPr)2 → TaCl2(OiPr)2 + Cl⁻", "ωB97M-V": 0.57, "PBE0-D3(BJ)": 0.68, "r²SCAN-D4": 0.75, "B2GP-PLYP-D3(BJ)": 0.82}], "agreement": {"margin": 0.05, "all methods": {"on_each_member's_sign": {"agree": 2, "disagree": 1}, "on_each_pair's_order": {"agree": 3, "disagree": 0}}, "PBE0-D3(BJ) against ωB97M-V": {"on_each_member's_sign": {"agree": 2, "disagree": 1}, "on_each_pair's_order": {"agree": 3, "disagree": 0}, "mean_difference": 0.147, "mean_absolute_difference_as_percent_of_the_mean_size": 48.9, "mean_absolute_difference_in_changes_between_members_as_percent_of_their_mean_size": 12.5}, "r²SCAN-D4 against ωB97M-V": {"on_each_member's_sign": {"agree": 2, "disagree": 1}, "on_each_pair's_order": {"agree": 3, "disagree": 0}, "mean_difference": 0.217, "mean_absolute_difference_as_percent_of_the_mean_size": 72.2, "mean_absolute_difference_in_changes_between_members_as_percent_of_their_mean_size": 14.1}, "B2GP-PLYP-D3(BJ) against ωB97M-V": {"on_each_member's_sign": {"agree": 2, "disagree": 1}, "on_each_pair's_order": {"agree": 3, "disagree": 0}, "mean_difference": 0.27, "mean_absolute_difference_as_percent_of_the_mean_size": 90.0, "mean_absolute_difference_in_changes_between_members_as_percent_of_their_mean_size": 6.3}}}, {"quantity": "the threshold at 0 K of dissociative ionisation, in eV", "methods_and_checks": ["A threshold is the least energy that an electron has to bring for the parts at rest, with no barrier or resonance calculated, and a negative one means that the step gives out energy. Single points in PySCF, in a triple-zeta basis with diffuse functions (quadruple zeta for CCSD(T)), on ωB97X-D3(BJ) structures, with a shared spin–orbit shift and, unless the value is vertical, zero-point energy. A member may never have been made. Each ion has the lowest form that any start reached. Other isomers weren't searched for, and may lie lower. The check that follows covers only the members that are marked as within it. On 16 measured thresholds of dissociative ionisation (of halomethanes, three hydrides and three carbonyls), ωB97M-V is off by a mean of 0.25 eV (2.1%), which passes the limit of 3% that was set beforehand, as do its trends."], "members": [{"member": "e⁻ + TaCl5 → TaCl4⁺ + Cl + 2 e⁻", "ωB97M-V": 10.77, "PBE0-D3(BJ)": 10.77, "r²SCAN-D4": 10.79, "B2GP-PLYP-D3(BJ)": 10.75, "CCSD(T)": 10.74}, {"member": "e⁻ + TaCl4(OiPr) → TaCl3(OiPr)⁺ + Cl + 2 e⁻", "ωB97M-V": 10.18, "PBE0-D3(BJ)": 10.15, "r²SCAN-D4": 10.17, "B2GP-PLYP-D3(BJ)": 10.14}, {"member": "e⁻ + TaCl3(OiPr)2 → TaCl2(OiPr)2⁺ + Cl + 2 e⁻", "ωB97M-V": 9.71, "PBE0-D3(BJ)": 9.64, "r²SCAN-D4": 9.69, "B2GP-PLYP-D3(BJ)": 9.64}], "agreement": {"margin": 0.05, "all methods": {"on_each_member's_sign": {"agree": 3, "disagree": 0}, "on_each_pair's_order": {"agree": 3, "disagree": 0}}, "PBE0-D3(BJ) against ωB97M-V": {"on_each_member's_sign": {"agree": 3, "disagree": 0}, "on_each_pair's_order": {"agree": 3, "disagree": 0}, "mean_difference": -0.0333, "mean_absolute_difference_as_percent_of_the_mean_size": 0.3, "mean_absolute_difference_in_changes_between_members_as_percent_of_their_mean_size": 6.6}, "r²SCAN-D4 against ωB97M-V": {"on_each_member's_sign": {"agree": 3, "disagree": 0}, "on_each_pair's_order": {"agree": 3, "disagree": 0}, "mean_difference": -0.00333, "mean_absolute_difference_as_percent_of_the_mean_size": 0.2, "mean_absolute_difference_in_changes_between_members_as_percent_of_their_mean_size": 3.8}, "B2GP-PLYP-D3(BJ) against ωB97M-V": {"on_each_member's_sign": {"agree": 3, "disagree": 0}, "on_each_pair's_order": {"agree": 3, "disagree": 0}, "mean_difference": -0.0433, "mean_absolute_difference_as_percent_of_the_mean_size": 0.4, "mean_absolute_difference_in_changes_between_members_as_percent_of_their_mean_size": 4.7}}}, {"quantity": "the threshold at 0 K of dissociative attachment, with the electron on what remains, in eV", "methods_and_checks": ["A threshold is the least energy that an electron has to bring for the parts at rest, with no barrier or resonance calculated, and a negative one means that the step gives out energy. Single points in PySCF, in a triple-zeta basis with diffuse functions (quadruple zeta for CCSD(T)), on ωB97X-D3(BJ) structures, with a shared spin–orbit shift and, unless the value is vertical, zero-point energy. A member may never have been made. Each ion has the lowest form that any start reached. Other isomers weren't searched for, and may lie lower. Thresholds of attachment aren't checked against measurements."], "members": [{"member": "e⁻ + TaCl5 → TaCl4⁻ + Cl", "note": "The singlet of TaCl4⁻ lies too close to its triplet to be sure of its spin.", "ωB97M-V": 1.59, "PBE0-D3(BJ)": 1.84, "r²SCAN-D4": 2.07, "B2GP-PLYP-D3(BJ)": 1.98, "CCSD(T)": 1.78}, {"member": "e⁻ + TaCl4(OiPr) → TaCl3(OiPr)⁻ + Cl", "note": "ωB97M-V lies 0.31 eV outside the other functionals' range for this value, so the main value is unsure. In smaller compounds of transition metals where it did so, CCSD(T) usually lay towards the others. In ωB97M-V, TaCl3(OiPr)⁻ is a mixture of spins (⟨S²⟩ is 0.18, against 0.00 for a pure singlet), and no energy is corrected for that.", "ωB97M-V": 2.26, "PBE0-D3(BJ)": 2.58, "r²SCAN-D4": 2.68, "B2GP-PLYP-D3(BJ)": 2.61}, {"member": "e⁻ + TaCl3(OiPr)2 → TaCl2(OiPr)2⁻ + Cl", "note": "In the reference determinant of B2GP-PLYP-D3(BJ), TaCl2(OiPr)2⁻ is a mixture of spins (⟨S²⟩ is 0.50, against 0.00 for a pure singlet), which makes B2GP-PLYP-D3(BJ) less sure.", "ωB97M-V": 2.84, "PBE0-D3(BJ)": 3.09, "r²SCAN-D4": 3.16, "B2GP-PLYP-D3(BJ)": 3.15}], "agreement": {"margin": 0.05, "all methods": {"on_each_member's_sign": {"agree": 3, "disagree": 0}, "on_each_pair's_order": {"agree": 3, "disagree": 0}}, "PBE0-D3(BJ) against ωB97M-V": {"on_each_member's_sign": {"agree": 3, "disagree": 0}, "on_each_pair's_order": {"agree": 3, "disagree": 0}, "mean_difference": 0.273, "mean_absolute_difference_as_percent_of_the_mean_size": 12.3, "mean_absolute_difference_in_changes_between_members_as_percent_of_their_mean_size": 5.6}, "r²SCAN-D4 against ωB97M-V": {"on_each_member's_sign": {"agree": 3, "disagree": 0}, "on_each_pair's_order": {"agree": 3, "disagree": 0}, "mean_difference": 0.407, "mean_absolute_difference_as_percent_of_the_mean_size": 18.2, "mean_absolute_difference_in_changes_between_members_as_percent_of_their_mean_size": 12.8}, "B2GP-PLYP-D3(BJ) against ωB97M-V": {"on_each_member's_sign": {"agree": 3, "disagree": 0}, "on_each_pair's_order": {"agree": 3, "disagree": 0}, "mean_difference": 0.35, "mean_absolute_difference_as_percent_of_the_mean_size": 15.7, "mean_absolute_difference_in_changes_between_members_as_percent_of_their_mean_size": 6.4}}}]}